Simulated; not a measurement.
{"formula": "MgMn2Au8", "space_group": "C2/m", "property": "orbital make-up of the electronic states", "method": {"name": "r²SCAN, with Löwdin's projections of the states", "program": "our DFT code", "known_error": "In our tests on 61 crystals, our DFT code and VASP agreed within 0.05 eV on a centre and 1 point on a share nine times in ten, but another choice of orbitals often changes a share by 10 to 60% of itself, and typically moves a centre by 0.1 eV, or by 0.3 for an early metal's d and 0.7 for a metal's p."}, "notes": ["Our DFT code projects the states on free atoms' orbitals, made orthogonal by Löwdin's method, and our own script averages over energy, so counts and shares are approximate.", "A shell's centre is the mean energy of the middle 80% of its filled states, over all its element's atoms, and its marks are the means around their 10% and 90% points. Its count includes its share of the bonds, so a formally empty shell has one too.", "Energies are from the Fermi level, and states are counted down to −12 eV. A shell may have gaps between its marks, so its centre is a mean and needn't be a level. Weight in a distant band can pull a mark far out, and the centre too.", "Densities of states are of both spins, and are converged to about 5%, except beside narrow peaks and in dips. Those at the Fermi level are averaged over about 0.1 eV, so beside a steep edge they take in its tail.", "These states are calculated without spin–orbit coupling, which would split Au 5d.", "The remaining notes are on the crystal's structure and ground state.", "r²SCAN can give a metal moments that are too large, or that the real one lacks, and can choose the wrong order."], "caution": "Some of these results are doubtful; see the notes after them.", "values": {"filled_shells": {"Mn 3d": {"electrons_per_atom": 5.5, "centre_eV": -3.62, "lower_mark_eV": -5.7, "upper_mark_eV": -2.0}, "Au 5d": {"electrons_per_atom": 9.8, "centre_eV": -4.76, "lower_mark_eV": -6.5, "upper_mark_eV": -2.8}}, "states_at_the_fermi_level_per_eV_per_atom": 0.29, "mean_states_per_eV_per_atom_in_ranges_from_the_fermi_level": {"−1.5 to 0 eV": 0.31, "−0.3 to 0 eV": 0.3, "0 to 0.3 eV": 0.29, "0 to 1.5 eV": 0.41}, "shares_at_the_fermi_level_percent": {"Mn 3d": 19, "Au 5d": 15, "the rest": 66}, "states_at_the_fermi_level_per_eV_per_atom_of_its_element": {"Mn 3d": 0.3, "Au 5d": 0.06}}, "structure": {"cell": {"a": 14.651, "b": 4.089, "c": 6.555, "beta": 107.27}, "sites": [["Mg", "2a", 0, 0, 0], ["Mn", "4i", 0.2764, 0, 0.3563], ["Au", "4i", 0.0997, 0, 0.451], ["Au", "4i", 0.1804, 0, 0.9109], ["Au", "4i", 0.3591, 0, 0.8091], ["Au", "4i", 0.4558, 0, 0.272]], "relaxed_in": "r²SCAN", "starting_structure": "a calculated one from the Alexandria database"}, "ground_state": {"method": "r²SCAN", "program": "our DFT code", "energy_above_hull_meV_per_atom": 20, "magnetic_order": "antiferromagnetic"}, "notes_on_the_results": {"notes": ["Within 1.5 eV of the Fermi level the density of states, per eV and atom and averaged over about 0.1 eV, is highest (0.70) at +1.40 eV. Within 1.5 eV of the Fermi level it is lowest (0.28) at +0.10 eV.", "The rest of the states lies in shells that aren't named, such as most elements' outer s, or in no orbital, as between the atoms. At the Fermi level it is so large that the named shells are a poor description. Most metals' empty p shells aren't projected on, so their neighbours' counts and shares take in part of that weight.", "The remaining notes are on the crystal's structure and ground state.", "Against the structure on which the magnetic orders were first compared, the lowest one's relaxation strains the crystal by up to 1.1% and shifts atoms by up to 0.05 Å."]}, "run_times": {"this_property": ["Our DFT code, r²SCAN single point with density of states (11 atoms, 486 k-points, 3,179-point k-mesh for the density of states, spin-polarised): 6.6 min on 16 vCPUs (AMD EPYC)."]}}